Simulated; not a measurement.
{"formula": "LaY3B24", "space_group": "Cmmm", "property": "relaxed structure and formation energy", "method": {"name": "r²SCAN", "program": "dft", "known_error": "On alloys and other crystals with few anions or none in our tests, it missed measured formation enthalpies by 0.05 eV per atom and volumes by 1.5% on average. Its competing phases and elements may have used any of our builds. Put on one zero, their energies agreed within 0.13 meV per atom in nine of ten, but about one magnetic run in fifty ended in another state."}, "notes": ["A learned potential took the relaxation's first steps, and DFT finished it. No distortion of lower symmetry was looked for, except any that an order of spins or orbitals brings, so the crystal may be unstable against one.", "The hull is built from a list of measured and predicted phases of these elements, in the same method. Most of those were relaxed by a learned potential and then loosely by DFT, which in a few left the potential's cell as it was.", "In our tests the cohesive energies of 22 transition metals missed by 0.4 eV per atom on average, and a compound carries its elements' errors in proportion.", "The states at the Fermi level are averaged over about 0.1 eV.", "A label such as Y1 counts that element's sites, in the structure's order."], "structure": {"cell": {"a": 8.21, "b": 11.629, "c": 5.801}, "sites": [["La", "2a", 0, 0, 0], ["Y", "2b", 0.5, 0, 0], ["Y", "4j", 0, 0.2548, 0.5], ["B", "4h", 0.1003, 0, 0.5], ["B", "4h", 0.4011, 0, 0.5], ["B", "8p", 0.0996, 0.2498, 0], ["B", "16r", 0.2493, 0.3251, 0.1507], ["B", "16r", 0.249, 0.4248, 0.3496]], "relaxed_in": "r²SCAN", "before_relaxation": {"source": "a guess, made by putting other elements into another crystal's structure, and relaxing or resizing it with learned potentials", "space_group": "Cmmm", "cell": {"a": 8.181, "b": 11.615, "c": 5.766}, "sites": [["La", "2a", 0, 0, 0], ["Y", "2b", 0.5, 0, 0], ["Y", "4j", 0, 0.2569, 0.5], ["B", "4h", 0.1006, 0, 0.5], ["B", "4h", 0.4012, 0, 0.5], ["B", "8p", 0.0997, 0.2502, 0], ["B", "16r", 0.2485, 0.3246, 0.1514], ["B", "16r", 0.2484, 0.4247, 0.35]]}}, "values": {"formation_energy_eV_per_atom": -0.503, "energy_above_hull_meV_per_atom": 11, "cohesive_energy_eV_per_atom": 6.39, "band_gap_eV": 0.0, "states_at_fermi_level_per_eV_per_atom": 0.1, "unenhanced_sommerfeld_coefficient_mJ_per_K2_per_mol_of_atoms": 0.25, "density_g_per_cm3": 3.99, "volume_Å3_per_atom": 9.89, "magnetic_order": "none", "dimensions_of_bonding": 3, "is_polar": false, "nearest_neighbours_Å": {"B–B": 1.62, "Y–B": 2.96, "La–B": 3.01}, "neighbours": {"La": "24 B (4 at 3.01 and 20 at 3.02 Å)", "Y1 and Y2": "24 B at 2.96 to 3.08 Å", "B1": "5 B (1 at 1.65 and 4 at 1.75 Å), 2 La at 3.01 Å and 2 Y at 3.08 Å", "B2": "5 B (1 at 1.62 and 4 at 1.74 Å) and 4 Y (2 at 2.96 and 2 at 3.01 Å)", "B3, B4 and B5": "5 B at 1.63 to 1.75 Å, 3 Y at 2.97 to 3.06 Å and 1 La at 3.02 Å"}, "lowest_mixture_of_other_formulas": [{"formula": "YB4", "space_group": "P4/mbm", "share_of_atoms": 0.402, "formation_energy_eV_per_atom": -0.66, "structure_is_from": "the Materials Project"}, {"formula": "YB12", "space_group": "Fm-3m", "share_of_atoms": 0.348, "formation_energy_eV_per_atom": -0.265, "structure_is_from": "the Materials Project"}, {"formula": "LaB6", "space_group": "Pm-3m", "share_of_atoms": 0.25, "formation_energy_eV_per_atom": -0.628, "structure_is_from": "the Materials Project"}], "energy_above_that_mixture_meV_per_atom": 11}, "notes_on_the_results": {"notes": ["The formation energy is relative to double hcp La, hcp Y (ferromagnetic in r²SCAN, unlike the real metal; the moments lower that metal by about 40 meV per Y atom) and α-rhombohedral B.", "Another structure of this formula, one built by analogy with a form of LaCe₃B₂₄, in space group P4/mmm, lies 1 meV per atom below the crystal, which counts as a tie, and has nearly the same volume.", "The relaxed crystal is itself among the listed phases, one built by analogy with a form of LaSm₃B₂₄.", "No moments survive from a start with parallel spins."]}, "run_times": {"relaxation_and_ground_state": ["The learned potential PET-MAD, first guess at the structure, which DFT may not use (28 atoms): 22 s on 4 vCPUs (AMD EPYC).", "r²SCAN single point, 2 runs (28 atoms): 8 s (120 k-points, light settings) and 19 s (36 k-points, spin-polarised) on 4 vCPUs.", "r²SCAN single point, 2 runs (28 atoms): 7 s (360 k-points) and 7 s (120 k-points, spin-polarised, light settings) on 16 vCPUs (AMD EPYC).", "r²SCAN relaxation (28 atoms, 160 k-points, 5 steps): 24 s on 16 vCPUs (Intel Xeon).", "r²SCAN single point with band energies (28 atoms, 180 k-points, bands at 137 k-points): 41 s on 16 vCPUs (Intel Xeon).", "Together these used 24 vCPU-minutes."]}}